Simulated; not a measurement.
{"formula": "Y4Pd2Zn5", "space_group": "P2/m", "property": "orbital make-up of the electronic states", "method": {"name": "r²SCAN, with Löwdin's projections of the states", "program": "our DFT code", "known_error": "In our tests on 61 crystals, our DFT code and VASP agreed within 0.05 eV on a centre and 1 point on a share nine times in ten, but another choice of orbitals often changes a share by 10 to 60% of itself, and typically moves a centre by 0.1 eV, or by 0.3 for an early metal's d and 0.7 for a metal's p."}, "notes": ["Our DFT code projects the states on free atoms' orbitals, made orthogonal by Löwdin's method, and our own script averages over energy, so counts and shares are approximate.", "A shell's centre is the mean energy of the middle 80% of its filled states, over all its element's atoms, and its marks are the means around their 10% and 90% points. Its count includes its share of the bonds, so a formally empty shell has one too.", "In our tests against measurement (in arXiv:1505.05245 and arXiv:2007.11150), r²SCAN put the d states of Zn and Cd 1.6 to 3.2 eV too high.", "Energies are from the Fermi level, and states are counted down to −12 eV, or −17 for Y 4d and Zn 3d. A shell may have gaps between its marks, so its centre is a mean and needn't be a level. Weight in a distant band can pull a mark far out, and the centre too.", "Densities of states are of both spins, and are converged to about 5%, except beside narrow peaks and in dips. Those at the Fermi level are averaged over about 0.1 eV, so beside a steep edge they take in its tail.", "The rest of the states lies in shells that aren't named, such as most elements' outer s, or in no orbital, as between the atoms. Most metals' empty p shells aren't projected on, so their neighbours' counts and shares take in part of that weight.", "The d shell of Y is wide enough to take in part of the neighbours' states, so its weight in the filled states and at the Fermi level can be too high."], "values": {"filled_shells": {"Y 4d": {"electrons_per_atom": 2.4, "centre_eV": -2.03, "lower_mark_eV": -5.0, "upper_mark_eV": -0.2}, "Pd 4d": {"electrons_per_atom": 9.3, "centre_eV": -3.63, "lower_mark_eV": -4.5, "upper_mark_eV": -2.5}, "Zn 3d": {"electrons_per_atom": 10.0, "centre_eV": -7.27, "lower_mark_eV": -7.6, "upper_mark_eV": -7.0}}, "states_at_the_fermi_level_per_eV_per_atom": 0.58, "mean_states_per_eV_per_atom_in_ranges_from_the_fermi_level": {"−1.5 to 0 eV": 0.51, "−0.3 to 0 eV": 0.61, "0 to 0.3 eV": 0.64, "0 to 1.5 eV": 0.64}, "shares_at_the_fermi_level_percent": {"Y 4d": 57, "Pd 4d": 4, "Zn 3d": 1, "the rest": 38}, "states_at_the_fermi_level_per_eV_per_atom_of_its_element": {"Y 4d": 0.91, "Pd 4d": 0.12, "Zn 3d": 0.008}}, "structure": {"cell": {"a": 7.064, "b": 3.617, "c": 9.079, "beta": 93.5}, "sites": [["Y", "2m", 0.2444, 0, 0.5577], ["Y", "2m", 0.3226, 0, 0.1274], ["Pd", "2n", 0.4335, 0.5, 0.3542], ["Zn", "1b", 0, 0.5, 0], ["Zn", "2n", 0.0537, 0.5, 0.295], ["Zn", "2n", 0.293, 0.5, 0.8418]], "relaxed_in": "r²SCAN", "starting_structure": "a guess, made by putting other elements into a known structure and scaling its cell"}, "ground_state": {"method": "r²SCAN", "program": "our DFT code", "energy_above_hull_meV_per_atom": 128, "magnetic_order": "none"}, "notes_on_the_results": {"notes": ["Within 1.5 eV of the Fermi level the density of states, per eV and atom and averaged over about 0.1 eV, is highest (0.70) at +0.30 eV. Within 1.5 eV of the Fermi level it is lowest (0.34) at −1.20 eV."]}, "run_times": {"this_property": ["Our DFT code, r²SCAN single point with density of states (11 atoms, 200 k-points, 1,440-point k-mesh for the density of states): 62 s on 16 vCPUs (Intel Xeon)."]}}